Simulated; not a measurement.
{"material": "amorphous Mg₀.₉Er₀.₁O₁.₀₅ on Si", "family": "amorphous insulators on silicon, germanium and other cubic channels", "design": {"channel": "Si", "host": "Mg", "guest": "Er", "share": 0.1, "nitrogen": 0}, "what": "one cell of amorphous Mg₀.₉Er₀.₁O₁.₀₅", "formula": "Er6Mg56O65", "method": "Quenched from the melt with the learned potential PET-MAD, which also gave the vibrations, and relaxed with its cell in r²SCAN (our DFT code). The gap with vibrations is from one snapshot, so its difference from the gap at rest is noisy. A gap is at Γ. It passes over one filled level for every 20 anions, and up to as many empty ones that are spread over fewer than ten atoms. The optical permittivity is from r²SCAN in VASP.", "check_against_measurements": {"summary": "This method failed its check, against internal photoemission from one group on 12 channels and photoemission from seven groups on silicon. Between channels, a change in the insulator's conduction edge over the channel's valence edge was 0.68 eV off (root mean square), where 0.5 was allowed and predicting no change gives 0.70. A change of insulator was 0.69 eV off for electrons, against 0.64, and 0.87 for holes, against 0.92. Without silica, both were about twice as far off as predicting no change. Against internal photoemission, the conduction edges of insulators other than silica lay 0.5 eV too low on silicon, on average, and 0.5 eV too high on germanium. Barriers for holes were 0.7 eV too high on average, and Al₂O₃'s and HfO₂'s on silicon 0.9 to 2.3 eV too high. Nine of the alloy channels weren't compared, SiGe among them. The channel's gap, which the barrier for electrons subtracts, is unchecked, as are the density, the permittivity and the bonds.", "properties": {}}, "known_limit": "Where our DFT code holds a lanthanide's 4f shell in the core, it uses pslibrary's PAW files with an added f projector. That projector was set by agreement with VASP, so a repeat in VASP isn't wholly independent.", "caveats": ["The learned potential treated Er as Y. DFT has Er with its 4f shell in the core, so the edges leave out any 4f levels.", "By our own rule, a cell is partly crystallised if its cations' strongest Bragg peak is over half a perfect crystal's. Glassy ones have 0.15 to 0.4 of it, and some lie between.", "The hybrid's gaps of these glasses can miss those of real films by about 2 eV either way. Silica's is 9.9 eV against a measured 8.9 (Afanas'ev and Stesmans, 2000)."], "quench_ps": 15.0, "partly_crystallised": false, "density_g_cm3": 3.83, "optical_permittivity_zz": 3.05, "gap_ev": {"r2scan": 3.558, "hse06": 4.499, "dielectric_dependent_pbe0": 5.96, "dielectric_dependent_pbe0_with_vibrations": 5.627}, "cations": {"Er": {"anions_around": 6.167, "median_bond_angstrom": 2.233}, "Mg": {"anions_around": 4.732, "median_bond_angstrom": 2.039}}, "largest_force_left_ev_angstrom": 0.042, "structure_from_learned_potential": {"lattice_angstrom": [[11.436, 0.0, 0.0], [0.0, 11.436, 0.0], [0.0, 0.0, 11.436]], "sites_fractional": [["Mg", 0.7135, 0.077, 0.1472], ["O", 0.2129, 0.2265, 0.8659], ["O", 0.6952, 0.2152, 0.6457], ["Mg", 0.9328, 0.9597, 0.6436], ["O", 0.6133, 0.5901, 0.7539], ["O", 0.8565, 0.4886, 0.742], ["O", 0.976, 0.1755, 0.4187], ["Mg", 0.0371, 0.9878, 0.1368], ["O", 0.5539, 0.732, 0.2044], ["Mg", 0.5959, 0.2729, 0.2583], ["O", 0.5628, 0.0993, 0.231], ["O", 0.7459, 0.1167, 0.9823], ["O", 0.0595, 0.5755, 0.1419], ["O", 0.2587, 0.1546, 0.4681], ["Mg", 0.2897, 0.8498, 0.9481], ["O", 0.8855, 0.9207, 0.8028], ["Mg", 0.7271, 0.8847, 0.7464], ["Mg", 0.4891, 0.0055, 0.8707], ["Mg", 0.6631, 0.0446, 0.4055], ["Mg", 0.6039, 0.4897, 0.9039], ["O", 0.3048, 0.4908, 0.4823], ["Mg", 0.9144, 0.6604, 0.2969], ["Mg", 0.8544, 0.4004, 0.883], ["Mg", 0.8258, 0.2019, 0.527], ["Mg", 0.9739, 0.6649, 0.534], ["Mg", 0.7547, 0.1676, 0.8111], ["Mg", 0.3856, 0.2361, 0.8089], ["Mg", 0.2771, 0.9235, 0.2], ["O", 0.692, 0.3357, 0.8602], ["Mg", 0.3562, 0.0678, 0.5846], ["Mg", 0.3313, 0.5611, 0.8834], ["Mg", 0.1212, 0.4555, 0.0214], ["Mg", 0.578, 0.2689, 0.5051], ["O", 0.3153, 0.9044, 0.5913], ["Mg", 0.7243, 0.3887, 0.6751], ["Mg", 0.6601, 0.7324, 0.0627], ["Er", 0.7398, 0.4618, 0.152], ["O", 0.5186, 0.0961, 0.5013], ["O", 0.2732, 0.679, 0.992], ["O", 0.4271, 0.0931, 0.7353], ["Mg", 0.8567, 0.2412, 0.3005], ["O", 0.5893, 0.4414, 0.5669], ["Er", 0.1229, 0.8177, 0.385], ["O", 0.4668, 0.1829, 0.9675], ["Mg", 0.1085, 0.6456, 0.8058], ["O", 0.3514, 0.3327, 0.6632], ["Er", 0.4804, 0.5058, 0.407], ["O", 0.6944, 0.7906, 0.8927], ["O", 0.5336, 0.6883, 0.4678], ["O", 0.4318, 0.8463, 0.8403], ["Mg", 0.7728, 0.9424, 0.9574], ["Mg", 0.6321, 0.2489, 0.9973], ["O", 0.3957, 0.9354, 0.0698], ["Mg", 0.4573, 0.4719, 0.6922], ["Er", 0.9125, 0.2116, 0.0396], ["O", 0.3999, 0.9349, 0.3278], ["O", 0.0732, 0.056, 0.6606], ["O", 0.6485, 0.0202, 0.7948], ["Mg", 0.9179, 0.5999, 0.0448], ["Mg", 0.3368, 0.7903, 0.7166], ["O", 0.3105, 0.1634, 0.2006], ["Mg", 0.8196, 0.8719, 0.1988], ["Mg", 0.1509, 0.1675, 0.2929], ["Mg", 0.2859, 0.3253, 0.4979], ["O", 0.8486, 0.3741, 0.5447], ["O", 0.7079, 0.2224, 0.3939], ["O", 0.9783, 0.6878, 0.9106], ["Mg", 0.2085, 0.3681, 0.7589], ["Mg", 0.1532, 0.9044, 0.6508], ["Er", 0.8127, 0.6595, 0.8075], ["Mg", 0.4067, 0.1143, 0.3543], ["O", 0.7611, 0.7634, 0.6365], ["O", 0.5223, 0.6235, 0.9876], ["O", 0.6503, 0.5033, 0.3144], ["Mg", 0.3122, 0.3526, 0.242], ["Mg", 0.9415, 0.0132, 0.372], ["O", 0.3514, 0.6179, 0.7186], ["O", 0.1715, 0.4965, 0.8624], ["Mg", 0.237, 0.5962, 0.3522], ["O", 0.93, 0.834, 0.33], ["Mg", 0.0472, 0.4572, 0.2842], ["O", 0.0206, 0.8351, 0.5554], ["O", 0.1207, 0.9881, 0.2936], ["Mg", 0.6555, 0.694, 0.3331], ["Mg", 0.0129, 0.861, 0.9161], ["O", 0.9135, 0.9094, 0.0514], ["O", 0.861, 0.0643, 0.231], ["Mg", 0.4375, 0.0937, 0.1102], ["O", 0.3609, 0.5219, 0.254], ["Mg", 0.2357, 0.5959, 0.59], ["O", 0.1479, 0.8872, 0.0456], ["O", 0.7649, 0.5455, 0.9691], ["Mg", 0.0986, 0.1744, 0.5372], ["O", 0.0708, 0.5824, 0.6451], ["O", 0.4563, 0.3054, 0.3697], ["Mg", 0.9802, 0.4295, 0.6386], ["Mg", 0.1434, 0.7184, 0.0958], ["O", 0.1752, 0.8132, 0.7944], ["O", 0.0943, 0.3045, 0.6493], ["O", 0.2391, 0.749, 0.2359], ["O", 0.8198, 0.0078, 0.5173], ["O", 0.684, 0.8779, 0.3505], ["O", 0.9494, 0.4021, 0.0246], ["O", 0.8821, 0.4227, 0.2862], ["O", 0.058, 0.6139, 0.3818], ["Mg", 0.0687, 0.1825, 0.7777], ["Mg", 0.8003, 0.8321, 0.4723], ["O", 0.0744, 0.1566, 0.1158], ["Mg", 0.4004, 0.8168, 0.4564], ["Mg", 0.5422, 0.7203, 0.8499], ["O", 0.918, 0.2274, 0.8457], ["Er", 0.4009, 0.6599, 0.135], ["O", 0.8104, 0.6451, 0.4427], ["O", 0.8017, 0.6724, 0.1682], ["O", 0.2592, 0.7188, 0.4742], ["Mg", 0.5463, 0.9023, 0.2263], ["Mg", 0.6451, 0.6402, 0.59], ["O", 0.4392, 0.4217, 0.8643], ["Mg", 0.7843, 0.4682, 0.4216], ["O", 0.6779, 0.911, 0.1047], ["Mg", 0.42, 0.3546, 0.0172], ["Mg", 0.2167, 0.2084, 0.0395], ["O", 0.7549, 0.265, 0.1542], ["O", 0.166, 0.3427, 0.3289], ["Mg", 0.5788, 0.0913, 0.6613], ["O", 0.2632, 0.3708, 0.0752], ["O", 0.5643, 0.3716, 0.1031]]}, "structure_after_r2scan": {"lattice_angstrom": [[11.239, 0.087, 0.237], [0.087, 11.158, -0.189], [0.237, -0.189, 11.78]], "sites_fractional": [["Mg", 0.7143, 0.0748, 0.1518], ["O", 0.214, 0.2257, 0.8651], ["O", 0.7032, 0.2298, 0.6465], ["Mg", 0.9295, 0.9542, 0.6402], ["O", 0.6248, 0.574, 0.7552], ["O", 0.87, 0.4803, 0.747], ["O", 0.9858, 0.1762, 0.4101], ["Mg", 0.029, 0.9833, 0.1361], ["O", 0.5323, 0.7247, 0.2121], ["Mg", 0.6008, 0.2911, 0.2645], ["O", 0.5606, 0.1093, 0.2344], ["O", 0.7519, 0.1017, 0.9868], ["O", 0.0352, 0.5988, 0.1297], ["O", 0.2701, 0.1531, 0.4756], ["Mg", 0.3102, 0.8583, 0.9829], ["O", 0.8893, 0.9242, 0.8059], ["Mg", 0.7282, 0.8863, 0.7578], ["Mg", 0.4962, 0.0195, 0.8637], ["Mg", 0.6704, 0.0463, 0.4076], ["Mg", 0.6047, 0.4862, 0.9133], ["O", 0.3128, 0.4844, 0.5078], ["Mg", 0.903, 0.6471, 0.2944], ["Mg", 0.8634, 0.4011, 0.8867], ["Mg", 0.8338, 0.2079, 0.5206], ["Mg", 0.9711, 0.6523, 0.5249], ["Mg", 0.7629, 0.1682, 0.8141], ["Mg", 0.3921, 0.2401, 0.8123], ["Mg", 0.2803, 0.9425, 0.228], ["O", 0.702, 0.331, 0.8832], ["Mg", 0.3655, 0.0601, 0.5853], ["Mg", 0.3318, 0.5672, 0.8859], ["Mg", 0.1098, 0.4753, 0.0096], ["Mg", 0.5855, 0.277, 0.5061], ["O", 0.3269, 0.8938, 0.5976], ["Mg", 0.7335, 0.4038, 0.6693], ["Mg", 0.6367, 0.7283, 0.0653], ["Er", 0.7504, 0.4632, 0.1448], ["O", 0.5285, 0.1021, 0.5053], ["O", 0.2674, 0.6836, 0.9974], ["O", 0.4313, 0.0933, 0.7323], ["Mg", 0.8641, 0.2386, 0.291], ["O", 0.5991, 0.4533, 0.5568], ["Er", 0.1171, 0.7941, 0.3641], ["O", 0.4658, 0.1771, 0.9702], ["Mg", 0.0963, 0.6353, 0.7876], ["O", 0.3701, 0.3315, 0.6715], ["Er", 0.4766, 0.512, 0.4062], ["O", 0.6871, 0.7917, 0.8932], ["O", 0.5335, 0.6894, 0.4675], ["O", 0.4305, 0.8596, 0.8573], ["Mg", 0.7827, 0.9238, 0.9704], ["Mg", 0.6353, 0.2422, 0.0082], ["O", 0.4017, 0.9339, 0.1021], ["Mg", 0.4709, 0.4763, 0.697], ["Er", 0.9126, 0.2089, 0.0306], ["O", 0.3992, 0.9415, 0.3458], ["O", 0.0758, 0.0457, 0.6476], ["O", 0.6535, 0.0331, 0.7865], ["Mg", 0.8973, 0.6681, 0.045], ["Mg", 0.3332, 0.8095, 0.7378], ["O", 0.3043, 0.1689, 0.2062], ["Mg", 0.8088, 0.8631, 0.2112], ["Mg", 0.1363, 0.177, 0.2891], ["Mg", 0.3161, 0.3157, 0.5166], ["O", 0.8584, 0.3852, 0.538], ["O", 0.7182, 0.2283, 0.3935], ["O", 0.9703, 0.687, 0.892], ["Mg", 0.2135, 0.365, 0.7554], ["Mg", 0.1526, 0.8845, 0.6219], ["Er", 0.8066, 0.6533, 0.8053], ["Mg", 0.4148, 0.1224, 0.3626], ["O", 0.761, 0.7647, 0.6412], ["O", 0.507, 0.6271, 0.9871], ["O", 0.6435, 0.4771, 0.307], ["Mg", 0.3077, 0.3514, 0.2365], ["Mg", 0.9469, 0.0064, 0.3691], ["O", 0.3717, 0.6325, 0.7285], ["O", 0.1727, 0.4999, 0.8545], ["Mg", 0.2119, 0.5351, 0.3877], ["O", 0.926, 0.8238, 0.3268], ["Mg", 0.0434, 0.4626, 0.2481], ["O", 0.0108, 0.8271, 0.5387], ["O", 0.1147, 0.9861, 0.2906], ["Mg", 0.6496, 0.6966, 0.3269], ["Mg", 0.0302, 0.8577, 0.8886], ["O", 0.9181, 0.8542, 0.0638], ["O", 0.8636, 0.0507, 0.2294], ["Mg", 0.4388, 0.0997, 0.1166], ["O", 0.3492, 0.5201, 0.2711], ["Mg", 0.253, 0.6162, 0.6001], ["O", 0.1426, 0.9085, 0.0146], ["O", 0.762, 0.5615, 0.9739], ["Mg", 0.1051, 0.1674, 0.5323], ["O", 0.0786, 0.5771, 0.6288], ["O", 0.4582, 0.3066, 0.3838], ["Mg", 0.9907, 0.4243, 0.6314], ["Mg", 0.1278, 0.7422, 0.0855], ["O", 0.1592, 0.7993, 0.7646], ["O", 0.1033, 0.2959, 0.65], ["O", 0.2312, 0.7704, 0.2146], ["O", 0.8222, 0.0117, 0.513], ["O", 0.6823, 0.8772, 0.3509], ["O", 0.9482, 0.3949, 0.0286], ["O", 0.8802, 0.4278, 0.2775], ["O", 0.0501, 0.6043, 0.3701], ["Mg", 0.0774, 0.1711, 0.7707], ["Mg", 0.8026, 0.8294, 0.4705], ["O", 0.0654, 0.1609, 0.1208], ["Mg", 0.3979, 0.8118, 0.4574], ["Mg", 0.5345, 0.7162, 0.8481], ["O", 0.9273, 0.22, 0.8469], ["Er", 0.379, 0.6516, 0.146], ["O", 0.7976, 0.6403, 0.4428], ["O", 0.7775, 0.6697, 0.1846], ["O", 0.2512, 0.7113, 0.4622], ["Mg", 0.5351, 0.9027, 0.2295], ["Mg", 0.6514, 0.6395, 0.5784], ["O", 0.4415, 0.4192, 0.8675], ["Mg", 0.7757, 0.4582, 0.4164], ["O", 0.6756, 0.9039, 0.1121], ["Mg", 0.4185, 0.3576, 0.0166], ["Mg", 0.2067, 0.2139, 0.0345], ["O", 0.7576, 0.2609, 0.1533], ["O", 0.1578, 0.3624, 0.3211], ["Mg", 0.5882, 0.102, 0.6582], ["O", 0.2544, 0.3818, 0.0746], ["O", 0.5597, 0.3749, 0.1034]]}, "run_times": ["r²SCAN and HSE06 on the channel's crystal in our DFT code (8 atoms): 26 s on 16 vCPUs (Intel Xeon).", "melt, quench and vibrations of the glass with PET-MAD, 6 runs (127 atoms): 2,416 to 4,914 s each on 4 vCPUs (AMD EPYC).", "r²SCAN relaxation of the glass in our DFT code, 6 runs (127 atoms): 171 to 500 s each on 16 vCPUs (AMD EPYC, Intel Xeon).", "levels of the glass in our DFT code, once with HSE06 and twice with dielectric-dependent PBE0, 6 runs (127 atoms): 329 to 1,251 s each on 16 vCPUs (AMD EPYC, Intel Xeon).", "melt and quench of the insulator on the channel with PET-MAD, 10 runs (235 atoms): 672 to 1,534 s each on 16 vCPUs (AMD EPYC, Intel Xeon).", "r²SCAN relaxation of the stack in our DFT code, 10 runs (235 atoms): 161 to 289 s each on 16 vCPUs (AMD EPYC, Intel Xeon)."]}